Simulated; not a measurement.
{"formula": "Ba3AlS5", "space_group": "I4/mcm", "property": "Bader charges", "method": {"name": "r²SCAN+rVV10, with Bader's analysis of the density", "program": "our DFT code", "known_error": "In our tests on over 100 crystals, our DFT code's and VASP's mean charges of an element differed by 0.01 e in the median, and by about 0.3 e at most, in perchlorates, where our DFT code's match a calculation with all the electrons."}, "notes": ["Sites are numbered by element in the order of the structure's list, and are given only where an element's atoms differ by 0.05 e or more.", "A Bader charge is not an oxidation state: in a salt it's usually smaller, and in an alloy it also counts how the atoms share the space.", "Our own script averages the atoms' charges, and gives any maximum of the density on a bond between two like atoms of a non-metal or metalloid to those atoms.", "Electrons between the atoms, as in an electride, count as an atom's unless the density has a maximum there.", "The remaining notes are on the crystal's structure and ground state.", "r²SCAN+rVV10 can give a metal moments that are too large, or that the real one lacks, and can choose the wrong order."], "values": {"mean_charges_e": {"Ba": 1.49, "Al": 2.35, "S": -1.37}, "charges_of_unlike_sites_e": {"Ba1": 1.55, "Ba2": 1.46, "S1": -1.12, "S2": -1.43}, "mean_basin_volumes_Å3": {"Ba": 25.9, "Al": 4.9, "S": 31.8}}, "structure": {"cell": {"a": 8.384, "c": 13.736}, "sites": [["Ba", "4a", 0, 0, 0.25], ["Ba", "8h", 0.1606, 0.6606, 0], ["Al", "4b", 0, 0.5, 0.25], ["S", "4c", 0, 0, 0], ["S", "16l", 0.1481, 0.6481, 0.35]], "relaxed_in": "r²SCAN+rVV10", "starting_structure": "a calculated one from the Alexandria database"}, "ground_state": {"method": "r²SCAN+rVV10", "program": "our DFT code", "energy_above_hull_meV_per_atom": 88, "magnetic_order": "ferromagnetic"}, "run_times": {"this_property": ["Our DFT code, r²SCAN+rVV10 single point with Bader charges (18 atoms, 200 k-points, spin-polarised): 33 s on 16 vCPUs (AMD EPYC)."]}}